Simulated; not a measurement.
{"formula": "BiIn2GaS6", "space_group": "P2_1/m", "property": "electronic permittivity and Born charges", "method": {"name": "HSE06 perturbation theory, with the ions held, on the structure from r²SCAN+rVV10", "program": "dft", "known_error": "In our tests of HSE06 on 19 crystals without moments, the electronic permittivity was typically 2% from the measured one, and at worst 35% too low."}, "notes": ["Those differ slightly, which adds to the error of any difference between the runs, and can by itself fail a check.", "The indices and the reflectance, at normal incidence, hold well below the gap and above the vibrations, and the polarisability is by Clausius and Mossotti's relation. A single permittivity is a mean over directions, and the single index and the reflectance follow from the mean electronic permittivity. The principal indices are listed lowest first, and the birefringence is their spread.", "Tensors have x along a and y in the plane of a and b, and a Born tensor is that of the atom at its site's listed position, with a row for each direction of the field. An element's sites are numbered in the structure's order.", "The structure's stability wasn't tested in HSE06.", "The values leave out spin–orbit coupling.", "The remaining notes are on the crystal's structure and ground state.", "Without spin–orbit coupling, the gap in r²SCAN+rVV10 of a compound of Pb, Bi or Po can be far wider than the real one, as it is in PbTe and Bi₂Te₃.", "With spin–orbit coupling a gap in r²SCAN+rVV10 is usually too narrow, so it needn't be nearer the real one than the gap without."], "caution": "Some of these results are doubtful; see the notes after them.", "values": {"electronic_permittivity": 6.88, "refractive_index": 2.62, "principal_refractive_indices": [2.522, 2.578, 2.761], "birefringence": 0.238, "reflectance_below_the_gap": 0.201, "electronic_polarisability_Å3_per_formula_unit": 36.8, "electronic_permittivity_tensor": [[6.61, 0, 0.1], [0, 7.62, 0], [0.1, 0, 6.4]], "born_charges_e": [{"site": "Bi", "mean": 4.19, "tensor": [[4.43, 0, 0.25], [0, 5.61, 0], [-0.09, 0, 2.53]]}, {"site": "In1", "mean": 3.8, "tensor": [[3.6, 0, 0.74], [0, 4.13, 0], [1.32, 0, 3.67]]}, {"site": "In2", "mean": 3.59, "tensor": [[3.05, 0, -0.85], [0, 4.07, 0], [-0.31, 0, 3.65]]}, {"site": "Ga", "mean": 2.68, "tensor": [[1.48, 0, 0.18], [0, 2.96, 0], [-0.79, 0, 3.61]]}, {"site": "S1", "mean": -2.18, "tensor": [[-1.44, 0, -0.47], [0, -3.63, 0], [-0.63, 0, -1.49]]}, {"site": "S2", "mean": -1.94, "tensor": [[-1.03, 0, 0.17], [0, -2.7, 0], [0.15, 0, -2.09]]}, {"site": "S3", "mean": -2.35, "tensor": [[-2.82, 0, 0.09], [0, -2.09, 0], [0.06, 0, -2.13]]}, {"site": "S4", "mean": -2.15, "tensor": [[-1.11, 0, 0.12], [0, -2.11, 0], [0.31, 0, -3.23]]}, {"site": "S5", "mean": -2.87, "tensor": [[-3.52, 0, 0.02], [0, -3.06, 0], [0.03, 0, -2.03]]}, {"site": "S6", "mean": -2.77, "tensor": [[-2.65, 0, -0.25], [0, -3.2, 0], [-0.05, 0, -2.48]]}]}, "structure": {"cell": {"a": 11.186, "b": 3.8, "c": 12.283, "beta": 116.81}, "sites": [["Bi", "2e", 0.0936, 0.25, 0.388], ["In", "2e", 0.2401, 0.25, 0.7764], ["In", "2e", 0.4498, 0.25, 0.3563], ["Ga", "2e", 0.6666, 0.25, 0.9058], ["S", "2e", 0.0109, 0.25, 0.7803], ["S", "2e", 0.2381, 0.25, 0.1309], ["S", "2e", 0.4584, 0.25, 0.7336], ["S", "2e", 0.6418, 0.25, 0.0769], ["S", "2e", 0.656, 0.25, 0.5688], ["S", "2e", 0.8593, 0.25, 0.396]], "relaxed_in": "r²SCAN+rVV10", "starting_structure": "a calculated one from the Materials Project"}, "ground_state": {"method": "r²SCAN+rVV10", "program": "dft", "energy_above_hull_meV_per_atom": 0, "magnetic_order": "none"}, "notes_on_the_results": {"notes": ["The field's k-mesh was a little too coarse. So HSE06's response is corrected by two thirds of the change that r²SCAN shows from that mesh to a converged one, since HSE06's electronic permittivity changed by about that share in our tests. Uncorrected, the mean electronic permittivity is 6.75.", "Light that passes straight through the layers has indices of 2.523 and 2.761, which differ by 0.238."]}, "run_times": {"this_property": ["HSE06 single point (20 atoms, 15 k-points): 32 s on 16 vCPUs (AMD EPYC).", "HSE06 DFPT permittivity and Born charges with their ground state (20 atoms, 15 k-points): 15 min on 32 vCPUs (AMD EPYC).", "r²SCAN DFPT permittivity and Born charges with their ground state (20 atoms, 15 k-points): 1.9 min on 16 vCPUs (AMD EPYC).", "r²SCAN DFPT permittivity and Born charges with their ground state (20 atoms, 40 k-points, further k-points of its own for the field's response): 4.7 min on 4 vCPUs (Intel Xeon 6975P-C).", "Together these used 8.8 vCPU-hours."]}}